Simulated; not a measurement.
{"series": "A free film of a compound in the phase rutile (P4₂/mnm) with (001) faces, 16 layers of cations thick, at its crystal's own lattice, bare", "what_changes": "the compound", "about": "These values are gathered from the members' own records, and the series may have further members that aren't given here. A pair of members is compared in the methods that have both. The methods disagree on it if two put it in opposite orders, each by more than any stated margin, and it's otherwise too close to tell if one is within that margin. Signs are counted likewise. A percentage is null where the mean size is within the margin. Agreement between methods doesn't show that they're right.", "quantities": [{"quantity": "the mean surface energy of its two faces, in J/m²", "methods_and_checks": ["Single points, in VASP unless another code is named, on r²SCAN+rVV10 structures that the learned potential PET-MAD searched, at 0 K with static nuclei. One-shot HSE06 is HSE06's energy and levels on r²SCAN+rVV10's orbitals, without self-consistency. r²SCAN+rVV10's bare surface energies, as means over Wulff shapes, against 17 measured on oxides, nearly all by calorimetry on powders: 28% off on average (our mark is 25%), and 7 are too large in size; the changes between them are 79% off (mark 50%), and 37 of 49 go the right way. This missed our marks. The measurements disagree too: monoclinic ZrO2 has 3.45 J/m² by its heat of solution (Radha et al., 2009), and 1.93 by that of adsorbing water (Drazin and Castro, 2015). r²SCAN+rVV10's shifts of the outer atoms, against 18 from diffraction on TiO2, Al2O3, MgO and ZnO: 64% off on average (our mark is 40%), and 12 are too large in size; 16 of 18 have the right sign. This missed our marks. A search with twice the effort, from another seed, found a lower form, by over 0.02 J/m², in 0 of 40 bare films that keep their phase. The largest gain was 0.00 J/m², or 0% of their mean surface energy. The records give the forms so found, but a film with no such start may have missed as much."], "members": [{"member": "TiO2", "r²SCAN+rVV10": 1.711, "r²SCAN": 1.473, "PBEsol": 1.35, "LDA": 1.629, "one-shot HSE06": 1.349}, {"member": "SnO2", "r²SCAN+rVV10": 2.349, "r²SCAN": 2.14, "PBEsol": 1.983, "LDA": 2.239, "one-shot HSE06": 2.052}, {"member": "GeO2", "r²SCAN+rVV10": 2.569, "r²SCAN": 2.307, "PBEsol": 2.159, "LDA": 2.509, "one-shot HSE06": 2.187}], "agreement": {"margin": 0.02, "all methods": {"on_each_member's_sign": {"agree": 3, "disagree": 0}, "on_each_pair's_order": {"agree": 3, "disagree": 0}}, "r²SCAN against r²SCAN+rVV10": {"on_each_member's_sign": {"agree": 3, "disagree": 0}, "on_each_pair's_order": {"agree": 3, "disagree": 0}, "mean_difference": -0.236, "mean_absolute_difference_as_percent_of_the_mean_size": 10.7, "mean_absolute_difference_in_changes_between_members_as_percent_of_their_mean_size": 6.2}, "PBEsol against r²SCAN+rVV10": {"on_each_member's_sign": {"agree": 3, "disagree": 0}, "on_each_pair's_order": {"agree": 3, "disagree": 0}, "mean_difference": -0.379, "mean_absolute_difference_as_percent_of_the_mean_size": 17.2, "mean_absolute_difference_in_changes_between_members_as_percent_of_their_mean_size": 5.7}, "LDA against r²SCAN+rVV10": {"on_each_member's_sign": {"agree": 3, "disagree": 0}, "on_each_pair's_order": {"agree": 3, "disagree": 0}, "mean_difference": -0.084, "mean_absolute_difference_as_percent_of_the_mean_size": 3.8, "mean_absolute_difference_in_changes_between_members_as_percent_of_their_mean_size": 5.8}, "one-shot HSE06 against r²SCAN+rVV10": {"on_each_member's_sign": {"agree": 3, "disagree": 0}, "on_each_pair's_order": {"agree": 3, "disagree": 0}, "mean_difference": -0.347, "mean_absolute_difference_as_percent_of_the_mean_size": 15.7, "mean_absolute_difference_in_changes_between_members_as_percent_of_their_mean_size": 9.9}}}, {"quantity": "the film's energy over the compound's usual crystal, in meV per cation", "methods_and_checks": ["Single points, in VASP unless another code is named, on r²SCAN+rVV10 structures that the learned potential PET-MAD searched, at 0 K with static nuclei. One-shot HSE06 is HSE06's energy and levels on r²SCAN+rVV10's orbitals, without self-consistency. r²SCAN+rVV10's bare surface energies, as means over Wulff shapes, against 17 measured on oxides, nearly all by calorimetry on powders: 28% off on average (our mark is 25%), and 7 are too large in size; the changes between them are 79% off (mark 50%), and 37 of 49 go the right way. This missed our marks. The measurements disagree too: monoclinic ZrO2 has 3.45 J/m² by its heat of solution (Radha et al., 2009), and 1.93 by that of adsorbing water (Drazin and Castro, 2015). r²SCAN+rVV10's shifts of the outer atoms, against 18 from diffraction on TiO2, Al2O3, MgO and ZnO: 64% off on average (our mark is 40%), and 12 are too large in size; 16 of 18 have the right sign. This missed our marks. A search with twice the effort, from another seed, found a lower form, by over 0.02 J/m², in 0 of 40 bare films that keep their phase. The largest gain was 0.00 J/m², or 0% of their mean surface energy. The records give the forms so found, but a film with no such start may have missed as much."], "members": [{"member": "TiO2", "r²SCAN+rVV10": 280.4, "r²SCAN": 241.5, "PBEsol": 221.3, "LDA": 267.0, "one-shot HSE06": 221.1}, {"member": "SnO2", "r²SCAN+rVV10": 413.2, "r²SCAN": 376.4, "PBEsol": 348.8, "LDA": 393.8, "one-shot HSE06": 360.8}, {"member": "GeO2", "r²SCAN+rVV10": 388.7, "r²SCAN": 349.1, "PBEsol": 326.8, "LDA": 379.6, "one-shot HSE06": 330.9}], "agreement": {"margin": 3.0, "all methods": {"on_each_member's_sign": {"agree": 3, "disagree": 0}, "on_each_pair's_order": {"agree": 3, "disagree": 0}}, "r²SCAN against r²SCAN+rVV10": {"on_each_member's_sign": {"agree": 3, "disagree": 0}, "on_each_pair's_order": {"agree": 3, "disagree": 0}, "mean_difference": -38.4, "mean_absolute_difference_as_percent_of_the_mean_size": 10.7, "mean_absolute_difference_in_changes_between_members_as_percent_of_their_mean_size": 2.1}, "PBEsol against r²SCAN+rVV10": {"on_each_member's_sign": {"agree": 3, "disagree": 0}, "on_each_pair's_order": {"agree": 3, "disagree": 0}, "mean_difference": -61.8, "mean_absolute_difference_as_percent_of_the_mean_size": 17.1, "mean_absolute_difference_in_changes_between_members_as_percent_of_their_mean_size": 4.0}, "LDA against r²SCAN+rVV10": {"on_each_member's_sign": {"agree": 3, "disagree": 0}, "on_each_pair's_order": {"agree": 3, "disagree": 0}, "mean_difference": -14.0, "mean_absolute_difference_as_percent_of_the_mean_size": 3.9, "mean_absolute_difference_in_changes_between_members_as_percent_of_their_mean_size": 7.8}, "one-shot HSE06 against r²SCAN+rVV10": {"on_each_member's_sign": {"agree": 3, "disagree": 0}, "on_each_pair's_order": {"agree": 3, "disagree": 0}, "mean_difference": -56.5, "mean_absolute_difference_as_percent_of_the_mean_size": 15.7, "mean_absolute_difference_in_changes_between_members_as_percent_of_their_mean_size": 5.2}}}, {"quantity": "the film's gap, in eV", "methods_and_checks": ["Single points, in VASP unless another code is named, on r²SCAN+rVV10 structures that the learned potential PET-MAD searched, at 0 K with static nuclei. One-shot HSE06 is HSE06's energy and levels on r²SCAN+rVV10's orbitals, without self-consistency. The crystals' ionisation energies in HSE06, one-shot or self-consistent, against 9 from photoemission on oxides and GaN: 7% off on average (our mark is 10%), and 3 are too large in size; the changes between them are 71% off (mark 50%), and 24 of 27 go the right way. This missed our marks. A search with twice the effort, from another seed, found a lower form, by over 0.02 J/m², in 0 of 40 bare films that keep their phase. The largest gain was 0.00 J/m², or 0% of their mean surface energy. The records give the forms so found, but a film with no such start may have missed as much. One-shot gaps are wider than self-consistent ones by 10% in TiO2, 32% in CeO2, and within 5% of them in our other compounds that had both."], "members": [{"member": "TiO2", "r²SCAN+rVV10": 2.36, "one-shot HSE06": 3.92}, {"member": "SnO2", "r²SCAN+rVV10": 1.2, "one-shot HSE06": 2.33}, {"member": "GeO2", "r²SCAN+rVV10": 1.41, "one-shot HSE06": 2.64}], "agreement": {"margin": 0.05, "one-shot HSE06 against r²SCAN+rVV10": {"on_each_member's_sign": {"agree": 3, "disagree": 0}, "on_each_pair's_order": {"agree": 3, "disagree": 0}, "mean_difference": 1.31, "mean_absolute_difference_as_percent_of_the_mean_size": 78.9, "mean_absolute_difference_in_changes_between_members_as_percent_of_their_mean_size": 37.1}}}, {"quantity": "the crystal's ionisation energy through the film's faces, as their mean, in eV", "methods_and_checks": ["Single points, in VASP unless another code is named, on r²SCAN+rVV10 structures that the learned potential PET-MAD searched, at 0 K with static nuclei. One-shot HSE06 is HSE06's energy and levels on r²SCAN+rVV10's orbitals, without self-consistency. The crystals' ionisation energies in HSE06, one-shot or self-consistent, against 9 from photoemission on oxides and GaN: 7% off on average (our mark is 10%), and 3 are too large in size; the changes between them are 71% off (mark 50%), and 24 of 27 go the right way. This missed our marks. A search with twice the effort, from another seed, found a lower form, by over 0.02 J/m², in 0 of 40 bare films that keep their phase. The largest gain was 0.00 J/m², or 0% of their mean surface energy. The records give the forms so found, but a film with no such start may have missed as much. One-shot gaps are wider than self-consistent ones by 10% in TiO2, 32% in CeO2, and within 5% of them in our other compounds that had both."], "members": [{"member": "TiO2", "r²SCAN+rVV10": 5.96, "one-shot HSE06": 6.65}, {"member": "SnO2", "r²SCAN+rVV10": 6.59, "one-shot HSE06": 7.47}, {"member": "GeO2", "r²SCAN+rVV10": 7.12, "one-shot HSE06": 8.02}], "agreement": {"margin": 0.05, "one-shot HSE06 against r²SCAN+rVV10": {"on_each_member's_sign": {"agree": 3, "disagree": 0}, "on_each_pair's_order": {"agree": 3, "disagree": 0}, "mean_difference": 0.823, "mean_absolute_difference_as_percent_of_the_mean_size": 12.6, "mean_absolute_difference_in_changes_between_members_as_percent_of_their_mean_size": 18.1}}}, {"quantity": "the mean surface stress, in N/m", "methods_and_checks": ["Single points, in VASP unless another code is named, on r²SCAN+rVV10 structures that the learned potential PET-MAD searched, at 0 K with static nuclei. One-shot HSE06 is HSE06's energy and levels on r²SCAN+rVV10's orbitals, without self-consistency. It hasn't been checked against measurements. A search with twice the effort, from another seed, found a lower form, by over 0.02 J/m², in 0 of 40 bare films that keep their phase. The largest gain was 0.00 J/m², or 0% of their mean surface energy. The records give the forms so found, but a film with no such start may have missed as much."], "members": [{"member": "TiO2", "r²SCAN+rVV10": 1.03}, {"member": "SnO2", "r²SCAN+rVV10": 2.73}, {"member": "GeO2", "r²SCAN+rVV10": 4.43}]}]}